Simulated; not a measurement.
{"material": "amorphous SiO₂/largely crystalline HfO₂ with an oxide layer of 75% V and 25% Y", "family": "dipole layers between amorphous silica and largely crystalline hafnia", "design": {"dopant": "V", "codopant": "Y", "share": 25}, "added_cations_1e14_per_cm2": {"V": 5.44, "Y": 1.81}, "method": "Learned potentials made this structure. NEP89 quenched the two films, and PET-MAD relaxed them, and then, with every mass set to 25 u, melted the middle of the stack at 5000 K, held it at 3200 K for 4.5 ps, cooled it to 1400 K in 9 ps and then to 100 K, and relaxed it. r²SCAN at 500 eV (PAW, Γ point, dipole correction) then relaxed it for up to 12 steps, towards 0.12 eV/Å. Atoms tagged 0 stayed where the potentials put them, and those tagged 2 moved as one body. The undoped stacks' and crystalline oxides' values were calculated beforehand in the DFT code, with the same PAW files. A threshold shift is the vacuum step of a blank, which is the same stack with a layer of HfO₂, less this stack's.", "check_against_measurements": "This method missed its check: for six elements, differences between mean shifts were 0.32 V off, where 0.25 was allowed and predicting no change gives 0.44. That supports a large change's direction, and not its size. The other quantities are unchecked. No measured shift was compared for V. Measured with Y alone, in other stacks: −0.14 V for 0.1 nm of its oxide, and −0.22 V for 0.7 nm (Zheng et al., IEEE Transactions on Electron Devices, 2022).", "limits": "There is no silicon channel, gate metal or fixed charge, and the layer was put at the interface by hand. The potentials have no explicit long-range electrostatics. PET-MAD's energies favour large dipoles more than r²SCAN's do, so it probably exaggerates differences between layers. The slab's free faces can set its gap. The melt's height is fixed by an assumed volume for each oxide, which the added thickness mostly repeats.", "note": "This is one small glass. Its step scatters from glass to glass by 0.6 to 1.2 V, depending on the layer, so only the mean of many is a prediction. A state's shares are as the DFT code divides it among the atoms, and another division would give other shares.", "zero_of_the_shifts": "The blank only adds HfO₂ to HfO₂, which should shift nothing, yet its vacuum step lies 0.26 ± 0.05 V from that of the stack with no layer, for an unknown cause. So the zero of these shifts is unsure by about that much, and those from the blank were mostly more negative than the measured ones.", "threshold_shift_of_all_cells_V": {"mean": -0.318, "standard_error": 0.074, "cells": 126, "mean_from_the_stack_with_no_layer": -0.05}, "r2SCAN": {"vacuum_step_hafnia_less_silica_eV": -1.49, "slab_gap_eV": 2.047, "highest_filled_state_shares": {"Si": 0.0, "O": 0.95, "Hf": 0.05, "V": 0.0, "Y": 0.0}, "lowest_empty_state_shares": {"Si": 0.0, "O": 0.27, "Hf": 0.02, "V": 0.7, "Y": 0.0}, "threshold_shift_V": -0.342, "largest_force_left_eV_per_angstrom": 0.113, "dopants": {"V": {"effective_coordination_number": 3.77, "oxygen_bond_angstrom": 1.721, "share_of_its_oxygens_on_Si": 0.18, "share_of_its_oxygens_on_Hf": 0.5}, "Y": {"effective_coordination_number": 6.46, "oxygen_bond_angstrom": 2.306, "share_of_its_oxygens_on_Si": 0.15, "share_of_its_oxygens_on_Hf": 0.85}}, "Si_O_Si_bridges": 43, "oxygens_on_one_Si": 10, "O_O_bonds": 0}, "structure_from_the_learned_potentials": {"cell_angstrom": [10.5, 10.5, 30.0], "elements": "Si O O O O Si O Si O O O O O O O O Si O O O O Si Si O Si Si Si Si O O O O O O O O O Si O O O Si Si O O O Si O Si Si Si Si O O Si O O O O O O O Si Si O O Si Si O Si O O Hf O O O Hf O O Hf O Hf Hf Hf O O O Hf Hf Hf O O O O O O O O O O O Hf O Hf Hf O O O Hf Hf O Hf O Hf O O O O O Hf Hf O O O O O Hf O O O O Hf Hf O Hf O O O O O O O Hf Hf V V V O V O O O O V O O O O V O O Y Y O O O O O O O", "tags": "11111001100110100000000001110111011111111100100110011011011010110000000121211111112121121212121212212222112111111121222221222111221221112222122211111111111111111111111111", "positions_angstrom": [[2.668, 10.269, 11.172], [5.826, 1.643, 11.44], [6.091, 7.924, 11.942], [4.038, 0.193, 16.631], [3.956, 0.19, 10.288], [8.188, 0.898, 6.874], [1.486, 5.811, 5.225], [2.519, 2.009, 13.43], [3.972, 6.274, 10.994], [5.612, 6.841, 7.222], [10.018, 4.666, 8.485], [8.531, 1.2, 10.962], [7.727, 2.236, 13.133], [2.063, 1.444, 7.845], [8.439, 8.805, 10.645], [3.98, 1.221, 5.897], [5.26, 0.381, 6.467], [0.76, 6.857, 7.541], [5.217, 0.581, 8.068], [10.128, 4.132, 5.978], [8.543, 2.496, 7.201], [6.962, 6.324, 8.02], [1.515, 7.2, 6.134], [6.756, 0.891, 6.062], [4.861, 9.972, 9.176], [2.924, 5.056, 10.773], [9.364, 2.457, 10.359], [7.595, 8.593, 12.053], [9.312, 0.175, 5.9], [3.78, 3.653, 10.528], [8.114, 3.452, 9.924], [5.139, 9.64, 14.262], [3.102, 7.544, 6.348], [7.336, 10.119, 12.606], [6.041, 4.136, 11.623], [2.538, 1.381, 14.944], [6.246, 9.482, 9.782], [9.582, 2.756, 16.992], [1.457, 10.35, 10.088], [10.35, 1.763, 9.249], [6.551, 5.511, 9.374], [7.301, 1.141, 12.023], [1.259, 4.335, 5.939], [4.125, 8.691, 8.483], [1.83, 5.577, 9.688], [7.865, 5.227, 7.155], [2.407, 1.551, 6.215], [8.185, 5.575, 11.459], [0.624, 4.141, 12.507], [0.943, 5.465, 8.362], [9.067, 4.085, 7.234], [7.724, 9.146, 9.213], [6.912, 10.283, 16.484], [0.387, 9.993, 7.764], [8.672, 5.934, 12.967], [2.294, 0.82, 12.347], [1.448, 0.438, 5.519], [10.312, 3.317, 11.361], [5.327, 4.266, 14.834], [7.754, 7.709, 8.453], [1.993, 4.854, 12.06], [8.077, 10.421, 8.219], [7.21, 4.651, 10.584], [4.863, 2.984, 11.604], [0.643, 8.482, 5.582], [5.111, 9.277, 6.143], [0.287, 9.986, 6.141], [4.492, 8.036, 7.026], [2.027, 2.975, 5.481], [0.948, 0.635, 8.766], [1.867, 4.512, 7.442], [9.923, 4.384, 16.849], [8.471, 9.75, 23.236], [7.193, 1.14, 20.035], [4.59, 9.744, 24.722], [3.348, 2.318, 20.905], [9.256, 0.982, 20.285], [5.886, 6.666, 20.046], [8.919, 7.761, 16.671], [9.426, 6.205, 17.824], [3.85, 5.106, 18.359], [2.364, 6.188, 19.371], [0.637, 0.989, 24.333], [7.5, 4.799, 20.194], [7.356, 1.002, 22.953], [5.407, 6.204, 16.56], [1.048, 6.12, 17.751], [5.888, 0.996, 24.347], [7.127, 3.338, 14.581], [3.228, 6.234, 23.242], [4.044, 7.595, 18.624], [1.782, 9.736, 24.761], [1.787, 4.1, 19.297], [4.591, 6.238, 24.724], [3.468, 6.255, 21.122], [1.783, 6.234, 24.761], [0.499, 10.128, 20.51], [7.036, 6.25, 24.775], [1.786, 2.735, 24.76], [8.271, 6.311, 21.209], [4.641, 4.494, 22.759], [0.639, 7.987, 24.338], [4.637, 0.992, 22.761], [0.638, 4.487, 24.337], [2.06, 0.746, 20.097], [3.411, 10.007, 21.098], [4.594, 2.746, 24.716], [7.427, 5.725, 18.358], [1.546, 4.181, 17.207], [0.273, 8.087, 20.805], [3.027, 2.581, 17.495], [5.404, 0.801, 20.8], [0.635, 2.339, 16.707], [0.136, 4.095, 20.758], [9.884, 1.001, 22.749], [0.814, 6.05, 20.82], [9.888, 7.995, 22.754], [4.641, 7.986, 22.764], [9.841, 9.75, 24.707], [5.887, 4.496, 24.349], [8.474, 6.25, 23.242], [2.955, 4.671, 15.893], [7.359, 7.998, 22.956], [7.037, 2.748, 24.769], [7.033, 9.748, 24.766], [6.533, 8.21, 18.005], [4.148, 3.312, 19.261], [5.8, 9.384, 20.62], [2.11, 0.987, 22.945], [9.842, 6.245, 24.715], [8.718, 2.992, 21.105], [8.472, 2.751, 23.238], [3.227, 9.738, 23.244], [8.678, 9.688, 21.204], [4.202, 8.081, 20.622], [2.088, 8.136, 19.976], [9.885, 4.498, 22.753], [2.114, 7.985, 22.952], [7.358, 4.503, 22.958], [2.11, 4.486, 22.947], [9.021, 2.132, 18.386], [9.844, 2.746, 24.709], [5.89, 7.994, 24.351], [3.226, 2.738, 23.239], [4.346, 7.585, 12.132], [2.578, 1.126, 16.732], [5.632, 6.866, 18.207], [1.887, 0.328, 18.099], [5.45, 0.111, 15.478], [7.858, 5.114, 14.098], [5.893, 3.582, 20.11], [3.063, 8.83, 11.802], [5.477, 3.425, 17.328], [4.659, 4.642, 16.313], [5.785, 1.69, 15.004], [8.478, 7.574, 13.01], [4.085, 7.008, 13.565], [8.66, 10.003, 18.566], [8.562, 9.47, 16.92], [9.638, 10.305, 16.107], [3.922, 2.726, 12.933], [6.817, 1.647, 17.905], [7.59, 8.224, 20.065], [0.574, 2.108, 20.382], [10.196, 5.33, 13.113], [1.218, 3.0, 13.521], [9.656, 7.599, 19.288], [4.766, 1.298, 19.003], [8.234, 2.58, 16.084], [9.423, 4.718, 19.381]]}, "structure_after_r2SCAN": {"cell_angstrom": [10.5, 10.5, 30.0], "elements": "Si O O O O Si O Si O O O O O O O O Si O O O O Si Si O Si Si Si Si O O O O O O O O O Si O O O Si Si O O O Si O Si Si Si Si O O Si O O O O O O O Si Si O O Si Si O Si O O Hf O O O Hf O O Hf O Hf Hf Hf O O O Hf Hf Hf O O O O O O O O O O O Hf O Hf Hf O O O Hf Hf O Hf O Hf O O O O O Hf Hf O O O O O Hf O O O O Hf Hf O Hf O O O O O O O Hf Hf V V V O V O O O O V O O O O V O O Y Y O O O O O O O", "tags": "11111001100110100000000001110111011111111100100110011011011010110000000121211111112121121212121212212222112111111121222221222111221221112222122211111111111111111111111111", "positions_angstrom": [[2.708, 10.314, 11.19], [5.892, 1.688, 11.477], [6.146, 7.978, 11.989], [4.075, 0.542, 16.791], [3.99, 0.224, 10.292], [8.188, 0.898, 6.874], [1.486, 5.811, 5.225], [2.579, 2.083, 13.436], [4.034, 6.323, 10.956], [5.612, 6.841, 7.222], [10.018, 4.666, 8.485], [8.6, 1.265, 11.053], [7.739, 2.274, 13.242], [2.063, 1.444, 7.845], [8.456, 8.871, 10.628], [3.98, 1.221, 5.897], [5.26, 0.381, 6.467], [0.76, 6.857, 7.541], [5.217, 0.581, 8.068], [10.128, 4.132, 5.978], [8.543, 2.496, 7.201], [6.962, 6.324, 8.02], [1.515, 7.2, 6.134], [6.756, 0.891, 6.062], [4.861, 9.972, 9.176], [3.006, 5.085, 10.723], [9.402, 2.484, 10.358], [7.648, 8.662, 12.054], [9.312, 0.175, 5.9], [3.885, 3.692, 10.497], [8.14, 3.466, 9.929], [5.204, 10.024, 14.396], [3.102, 7.544, 6.348], [7.392, 10.166, 12.64], [6.121, 4.182, 11.658], [2.637, 1.609, 14.997], [6.238, 9.457, 9.774], [9.776, 3.239, 17.008], [1.486, 10.398, 10.11], [10.336, 1.754, 9.228], [6.56, 5.513, 9.374], [7.356, 1.202, 12.096], [1.259, 4.335, 5.939], [4.125, 8.691, 8.483], [1.873, 5.581, 9.664], [7.865, 5.227, 7.155], [2.407, 1.551, 6.215], [8.255, 5.644, 11.394], [0.709, 4.184, 12.436], [0.943, 5.465, 8.362], [9.067, 4.085, 7.234], [7.719, 9.149, 9.202], [7.002, 10.759, 16.529], [0.387, 9.993, 7.764], [8.796, 6.029, 12.876], [2.384, 0.841, 12.4], [1.448, 0.438, 5.519], [10.39, 3.372, 11.289], [5.507, 4.685, 14.809], [7.754, 7.709, 8.453], [2.1, 4.87, 12.021], [8.077, 10.421, 8.219], [7.26, 4.686, 10.58], [4.935, 3.035, 11.613], [0.643, 8.482, 5.582], [5.111, 9.277, 6.143], [0.287, 9.986, 6.141], [4.492, 8.036, 7.026], [2.027, 2.975, 5.481], [0.948, 0.635, 8.766], [1.867, 4.512, 7.442], [10.112, 4.865, 16.89], [8.684, 10.321, 23.264], [7.396, 1.701, 20.098], [4.803, 10.314, 24.75], [3.597, 2.83, 20.897], [9.446, 1.545, 20.348], [6.111, 7.183, 20.073], [9.076, 8.26, 16.69], [9.643, 6.721, 17.849], [3.938, 5.548, 18.284], [2.568, 6.711, 19.371], [0.85, 1.56, 24.361], [7.687, 5.364, 20.241], [7.569, 1.572, 22.981], [5.596, 6.667, 16.583], [1.242, 6.617, 17.76], [6.101, 1.567, 24.374], [7.21, 3.544, 14.592], [3.441, 6.805, 23.27], [4.26, 8.026, 18.657], [1.994, 10.307, 24.788], [1.956, 4.621, 19.341], [4.804, 6.809, 24.752], [3.666, 6.805, 21.141], [1.996, 6.804, 24.789], [0.677, 10.662, 20.58], [7.249, 6.821, 24.802], [1.999, 3.306, 24.788], [8.488, 6.887, 21.237], [4.854, 5.064, 22.786], [0.852, 8.558, 24.365], [4.85, 1.562, 22.789], [0.851, 5.057, 24.364], [2.222, 1.283, 20.172], [3.598, 10.548, 21.133], [4.807, 3.316, 24.743], [7.618, 6.25, 18.378], [1.756, 4.669, 17.237], [0.479, 8.608, 20.82], [3.193, 3.011, 17.517], [5.595, 1.343, 20.82], [0.825, 2.819, 16.698], [0.336, 4.656, 20.786], [10.096, 1.572, 22.777], [1.022, 6.598, 20.846], [10.101, 8.566, 22.781], [4.854, 8.557, 22.792], [10.054, 10.321, 24.735], [6.1, 5.067, 24.376], [8.687, 6.82, 23.27], [3.136, 5.088, 15.867], [7.572, 8.569, 22.984], [7.25, 3.318, 24.796], [7.246, 10.318, 24.794], [6.723, 8.707, 18.009], [4.362, 3.805, 19.227], [5.977, 9.927, 20.592], [2.323, 1.557, 22.973], [10.055, 6.815, 24.743], [8.913, 3.561, 21.14], [8.685, 3.321, 23.266], [3.44, 10.308, 23.271], [8.846, 10.252, 21.231], [4.387, 8.623, 20.624], [2.288, 8.672, 19.962], [10.098, 5.069, 22.78], [2.327, 8.556, 22.98], [7.571, 5.074, 22.986], [2.323, 5.057, 22.975], [9.258, 2.639, 18.432], [10.057, 3.317, 24.737], [6.102, 8.564, 24.379], [3.439, 3.309, 23.266], [4.397, 7.621, 12.11], [2.66, 1.548, 16.808], [5.876, 7.336, 18.218], [1.945, 0.827, 18.197], [5.471, 0.498, 15.616], [8.008, 5.247, 14.035], [6.105, 4.133, 20.053], [3.119, 8.859, 11.789], [5.654, 3.909, 17.314], [4.843, 5.099, 16.277], [5.764, 2.092, 15.145], [8.6, 7.658, 12.948], [4.099, 7.069, 13.544], [8.746, 10.514, 18.577], [8.66, 9.95, 16.941], [9.707, 10.827, 16.134], [3.975, 2.805, 12.926], [7.047, 2.124, 17.954], [7.785, 8.777, 20.088], [0.777, 2.658, 20.474], [10.314, 5.418, 12.998], [1.252, 3.038, 13.46], [9.854, 8.137, 19.3], [5.022, 1.811, 18.992], [8.405, 3.021, 16.128], [9.609, 5.28, 19.421]]}, "run_times": ["melt and quench of 2 cells with the learned potential PET-MAD, 64 runs (170 atoms): 2,615 to 6,395 s each on 4 vCPUs (AMD EPYC, Intel Xeon).", "r²SCAN relaxation, 128 runs (170 atoms): 99 to 728 s each on 16 vCPUs (AMD EPYC, Intel Xeon).", "HSE06 single point, 4 runs (170 atoms): 606 to 1,028 s each on 16 vCPUs (AMD EPYC, Intel Xeon)."]}